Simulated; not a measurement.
{"formula": "Mo3Co2N", "space_group": "P4_132", "property": "relaxed structure and formation energy", "method": {"name": "r²SCAN", "program": "dft", "known_error": "On magnetic metals in our tests, it missed measured formation enthalpies by 0.08 eV per atom and volumes by 2% on average. Its competing phases and elements may have used one too. Put on one zero, their energies agreed within 0.13 meV per atom in nine of ten, but about one magnetic run in fifty ended in another state."}, "notes": ["A learned potential took the relaxation's first steps, and DFT finished it. No distortion of lower symmetry was looked for, except any that an order of spins or orbitals brings, so the crystal may be unstable against one.", "The hull is built from a list of measured and predicted phases of these elements, in the same method. Most of those were relaxed by a learned potential and then loosely by DFT, which in a few left the potential's cell as it was.", "In our tests the cohesive energies of 22 transition metals missed by 0.4 eV per atom on average, and a compound carries its elements' errors in proportion.", "The states at the Fermi level are averaged over about 0.1 eV.", "The formation energy is relative to bcc Mo, ferromagnetic fcc Co (lower in r²SCAN than its usual form) and N₂ molecules.", "Our list of phases has no other structure of this formula, so none was compared.", "r²SCAN can give a metal moments that are too large, or that the real one lacks, and can choose the wrong order.", "r²SCAN puts the magnetic metals Cr, Fe and Co too low in energy beside many of their compounds, so this crystal's energy above the hull may be too high."], "values": {"formation_energy_eV_per_atom": -0.147, "energy_above_hull_meV_per_atom": 35, "cohesive_energy_eV_per_atom": 5.34, "band_gap_eV": 0.0, "states_at_fermi_level_per_eV_per_atom": 0.73, "unenhanced_sommerfeld_coefficient_mJ_per_K2_per_mol_of_atoms": 1.72, "density_g_per_cm3": 9.54, "volume_Å3_per_atom": 12.18, "magnetic_order": "ferromagnetic", "kind_of_order_is_decided_in_this_method": true, "net_moment_μB_per_formula_unit": 2.97, "dimensions_of_bonding": 3, "is_polar": false, "nearest_neighbours_Å": {"Mo–N": 2.08, "Co–Co": 2.45}, "neighbours": {"Mo": "2 N at 2.08 Å (155° apart), 6 Co (2 at 2.70, 2 at 2.77 and 2 at 2.83 Å) and 6 Mo (4 at 2.78 and 2 at 2.80 Å)", "Co": "3 Co at 2.45 Å and 9 Mo (3 at 2.70, 3 at 2.77 and 3 at 2.83 Å) [icosahedron]", "N": "6 Mo at 2.08 Å"}, "lowest_mixture_of_other_formulas": [{"formula": "Mo", "share_of_atoms": 0.361}, {"formula": "Co", "share_of_atoms": 0.333}, {"formula": "Mo5N6", "space_group": "P6_3/mcm", "share_of_atoms": 0.306, "formation_energy_eV_per_atom": -0.595, "structure_is_by_analogy": true}], "energy_above_that_mixture_meV_per_atom": 35}, "measured": ["Measured at an unlisted temperature: a = 6.665 Å (Prior and Battle, Journal of Solid State Chemistry 172, 138, 2003; COD 1532001). The relaxed volume is 1.3% smaller. In the measured cell, the relaxed fractional coordinates put every atom within 0.05 Å of its measured place.", "Measured: volume 12.34 Å³/atom (diffraction)."], "structure": {"cell": {"a": 6.636}, "sites": [["Mo", "12d", 0.125, 0.2028, 0.4528], ["Co", "8c", 0.071, 0.071, 0.071], ["N", "4a", 0.375, 0.375, 0.375]], "relaxed_in": "r²SCAN", "before_relaxation": {"source": "a measured one from the Crystallography Open Database", "space_group": "P4_132", "cell": {"a": 6.665}, "sites": [["Mo", "12d", 0.125, 0.2024, 0.4524], ["Co", "8c", 0.0671, 0.0671, 0.0671], ["N", "4a", 0.375, 0.375, 0.375]]}}, "notes_on_the_results": {"notes": ["The relaxed crystal is itself among the listed phases, one from the Materials Project, and the Materials Project or the COD lists a sample in its space group."]}, "run_times": {"relaxation_and_ground_state": ["r²SCAN single point, 2 runs (24 atoms): 23 s (32 k-points, spin-polarised) and 26 s (256 k-points, light settings) on 4 vCPUs (AMD EPYC).", "r²SCAN single point, 12 runs (spin-polarised): from 15 s (24 atoms, 256 k-points, light settings) to 3.4 min (48 atoms, 128 k-points, light settings) on 16 vCPUs, summing to 18 min.", "r²SCAN relaxation, 3 runs (spin-polarised): from 32 s (24 atoms, 128 k-points, 6 steps) to 3.5 min (48 atoms, 4×4×4 k-mesh, 8 steps) on 16 vCPUs (AMD EPYC), summing to 5.4 min.", "r²SCAN single point with band energies (24 atoms, 432 k-points, bands at 48 k-points, spin-polarised): 61 s on 16 vCPUs (AMD EPYC).", "Together these used 6.7 vCPU-hours."]}}